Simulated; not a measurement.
{"formula": "C14H18Br2N2O2", "space_group": "P2_1/c", "property": "band gap", "method": {"name": "HSE06, without phonons or spin–orbit coupling, but for the values that name the coupling", "program": "dft", "known_error": ""}, "notes": ["Coordinates of k are in the reciprocal axes of the conventional cell."], "structure": {"cell": {"a": 13.785, "b": 6.329, "c": 9.128, "beta": 105.69}, "sites": [["C", "4e", 0.0189, 0.1974, 0.0708], ["C", "4e", 0.0593, 0.5724, 0.41], ["C", "4e", 0.0793, 0.1248, 0.9807], ["C", "4e", 0.2201, 0.1244, 0.5578], ["C", "4e", 0.2973, 0.5302, 0.8552], ["C", "4e", 0.3149, 0.0485, 0.5165], ["C", "4e", 0.3718, 0.61, 0.1303], ["H", "4e", 0.0321, 0.1492, 0.6243], ["H", "4e", 0.1059, 0.6282, 0.3395], ["H", "4e", 0.1861, 0.1902, 0.8682], ["H", "4e", 0.2539, 0.6772, 0.8424], ["H", "4e", 0.2573, 0.0821, 0.2699], ["H", "4e", 0.3264, 0.7537, 0.1175], ["H", "4e", 0.3696, 0.5655, 0.834], ["H", "4e", 0.3849, 0.5532, 0.2465], ["H", "4e", 0.4432, 0.649, 0.1074], ["O", "4e", 0.2021, 0.0647, 0.6759], ["N", "4e", 0.1609, 0.2404, 0.9574], ["Br", "4e", 0.4025, 0.1894, 0.039]], "relaxed_in": "r²SCAN+rVV10", "starting_structure": "a measured one from the Crystallography Open Database"}, "values": {"band_gap_eV": 3.72, "gap_type": "direct", "valence_top_at": "zone-boundary point k = (0.5, 0, 0)", "conduction_bottom_at": "zone-boundary point k = (0.5, 0, 0)", "least_direct_gap_eV": 3.72, "band_gap_with_spin_orbit_eV": 3.72}, "ground_state": {"method": "r²SCAN+rVV10", "program": "dft", "energy_above_hull_meV_per_atom": 199, "band_gap_eV": 2.94, "magnetic_order": "none"}, "notes_on_the_results": {"notes": ["The valence bands are as high at Γ, to within 0.01 eV.", "Spin–orbit coupling doesn't change the gap in r²SCAN on this structure, and so is taken not to change HSE06's.", "The remaining notes are on the crystal's structure and ground state.", "Its volume ends 7% smaller than in the measured structure from which it began. The calculation leaves out thermal and zero-point expansion."]}, "run_times": {"this_property": ["HSE06 single point with band energies (76 atoms, 12 k-points, bands at 8 k-points): 35 s on 32 vCPUs (Intel Xeon).", "r²SCAN single point, 2 runs (76 atoms): 5 s (12 k-points) and 20 s (48 k-points) on 16 vCPUs.", "r²SCAN single point with band energies, 3 runs (76 atoms, 12 k-points): from 12 s (bands at 15 k-points) to 17 s (bands at 20 k-points) on 16 vCPUs (AMD EPYC), summing to 44 s.", "r²SCAN+SOC single point with band energies (76 atoms, 12 k-points, with a search for the band edges over many further k-points): 26 s on 16 vCPUs (Intel Xeon).", "Together these used 44 vCPU-minutes.", "Of these, the runs added for a study of the band edges with spin–orbit coupling (methods run: r²SCAN, r²SCAN+SOC) used 25 vCPU-minutes.", "A calculation may also rest on runs that weren't added for it."]}}